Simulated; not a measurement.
{"formula": "Yb2Pb", "space_group": "P6_3/mmc", "property": "plasma frequency and Fermi velocity", "method": {"name": "r²SCAN", "program": "The DFT code and BoltzTraP2 26.3.1", "known_error": "In our tests on 28 metals, its plasma frequencies missed the measured ones by 13% in the median and were mostly too high, most of all in the magnets Fe and FeSn, at 1.7 and 2.6 times the measured."}, "notes": ["BoltzTraP2 interpolated the bands from 231 irreducible k-points. The sums over the Fermi surface are at 300 K, without spin–orbit coupling. The plasma frequency is Drude's, unscreened. All electrons are taken to have one mean free path λ, which isn't calculated. Correlations that make electrons heavier are left out.", "The remaining notes are on the crystal's structure and ground state.", "r²SCAN binds trivalent Yb too weakly, by about 0.6 eV for each Yb atom beyond its usual error, and divalent YbCl₂ by 0.4, in our tests against measurement. It also puts Yb's filled 4f levels too high, which narrows the gap of a compound of divalent Yb or closes it."], "caution": "The crystal's structure or ground state is in some doubt; see the notes after the results.", "structure": {"cell": {"a": 5.387, "c": 6.945}, "sites": [["Yb", "2a", 0, 0, 0], ["Yb", "2c", "1/3", "2/3", 0.25], ["Pb", "2d", "1/3", "2/3", 0.75]], "relaxed_in": "r²SCAN", "starting_structure": "a calculated one from the Materials Project"}, "values": {"plasma_frequency_eV": 1.62, "rms_fermi_velocity_1e5_m_per_s": 2.57, "resistivity_times_mean_free_path_1e-16_ohm_m2": 60.5, "lowest_plasma_frequency_eV": 1.61, "highest_plasma_frequency_eV": 1.62, "resistivity_times_mean_free_path_along_best_axis_1e-16_ohm_m2": 54.2, "resistivity_times_mean_free_path_along_worst_axis_1e-16_ohm_m2": 64.2}, "ground_state": {"method": "r²SCAN", "program": "dft", "energy_above_hull_meV_per_atom": 0, "magnetic_order": "none"}, "notes_on_the_results": {"notes": ["The plasma frequency is 1.62 eV in the ab plane and 1.61 along c, with a root mean square of 1.62. On their own k-mesh, these sums have 0.44 states per eV and atom at the Fermi level.", "The resistivity times λ is 64.2 × 10⁻¹⁶ Ω m² in the ab plane and 54.2 along c, with a harmonic mean of 60.5.", "The remaining notes are on the crystal's structure and ground state.", "The crystal's relaxation began in space group Pnma with 12 atoms in the primitive cell, and ended within 0.03 Å of the higher symmetry of space group P6_3/mmc.", "Spin–orbit coupling takes the ground state's density of states at the Fermi level from 0.58 to 7.12 per eV per atom. So large a change may come from a sharp peak, and is then unreliable."]}, "run_times": {"this_property": ["r²SCAN single point with band energies, 2 runs (6 atoms, 384 k-points): 19 s (bands at 48 k-points) and 21 s (bands at 114 k-points) on 4 vCPUs (AMD EPYC).", "r²SCAN single point with band energies, 3 runs (6 atoms, 384 k-points): from 11 s (bands at 231 k-points) to 18 s (bands at 320 k-points) on 16 vCPUs (AMD EPYC), summing to 44 s.", "BoltzTraP2, band interpolation and Boltzmann transport, 3 runs (6 atoms, 30 bands): from 9 s (48 irreducible k-points) to 14 s (231 irreducible k-points) on 4 vCPUs (AMD EPYC), summing to 33 s.", "Together these used 17 vCPU-minutes."]}}